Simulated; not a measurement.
{"formula": "CaAlO(BO3)", "space_group": "Ccc2", "property": "point defect", "of": {"defect": "Li on Ca's site"}, "method": {"name": "r²SCAN supercell at one k-point, searched from several starting structures in PBEsol, corrected for its size, and set against HSE06's band edges", "program": "VASP 6.6.1, with our DFT code for the band edges and the permittivity, and pydefect 0.10.1 for the correction", "known_error": "Twenty-four acceptors' levels were 0.26 eV from measured ones on average, and mostly too deep, and localised holes were up to 0.8 eV too deep; formation energies were 0.5 eV off for Schottky and Frenkel pairs, nearly all in halides, and a like calculation of neutral oxygen vacancies was 0.8 eV off."}, "notes": ["Charges from +3 to −1 were calculated, in a supercell of 84 atoms whose images lie 10.1 Å apart. There, at one mean-value k-point, away from Γ, VASP relaxed 17 defect structures with PBEsol, and then, with r²SCAN, the best at each charge that the defect held. A relaxation stops, often at its first step in the second functional, once it is predicted to gain under 4 meV more in the first or 8 meV in the second, and that gain is counted. One that runs out of steps may have up to 50 meV left. The size correction (after Kumagai and Oba) uses a static permittivity of 5.4 to 8.5 by axis.", "The remaining notes are on the crystal's structure and ground state.", "The gap in r²SCAN is typically 20 to 30% too narrow, by our tests."], "caution": "Some of these results are doubtful; see the notes after them.", "structure": {"cell": {"a": 8.259, "b": 15.232, "c": 5.751}, "sites": [["Ca", "8d", 0.1426, 0.093, 0], ["Al", "8d", 0.0136, 0.294, 0.2713], ["B", "8d", 0.2368, 0.39, 0.5342], ["O", "8d", 0.0316, 0.2332, 0.018], ["O", "8d", 0.131, 0.0579, 0.5632], ["O", "8d", 0.1511, 0.3671, 0.7316], ["O", "8d", 0.1881, 0.3611, 0.3169]], "relaxed_in": "r²SCAN", "starting_structure": "a measured one from the Crystallography Open Database"}, "values": {"host_band_gap_eV": 6.59, "stable_charges": [0, -1], "further_charges_may_be_stable": true, "transition_levels": [{"charges": "0/-1", "above_valence_band_eV": 2.2, "below_conduction_band_eV": 4.38, "kind": "hole localised at the defect"}], "formation_energy_with_fermi_level_at_valence_band_top_eV": {"+1": 2.28, "0": 2.27, "-1": 4.47}, "formation_energy_with_fermi_level_in_mid_gap_eV": 1.17, "growth_for_these_energies": {"favours_the_defect": "most", "chemical_potentials_from_elements_at_0_K_eV": {"Li": -3.38, "Ca": -5.95}, "in_equilibrium_with": ["the phases into which the crystal would decompose, in its place", "O₂ gas at 1000 K and 1 bar", "solid Al₂O₃ from the Materials Project", "solid Ca₂B₂O₅ from the Materials Project", "solid LiAl₅O₈ from the Materials Project", "solid CaB₂O₄ from the Materials Project"]}, "unpaired_electrons": {"0": 1, "-1": 0}, "capture_of_a_carrier": {"charge_before": 0, "captures": "electron", "zero_phonon_line_eV": 4.39, "relaxation_energy_eV": 1.48, "mean_phonon_energy_meV": 92, "huang_rhys_factor": 16.1, "classical_barrier_to_nonradiative_capture_eV": 1.43, "emission_peak_if_radiative_eV": 2.91, "emission_width_at_300_K_eV": 0.89}}, "ground_state": {"method": "r²SCAN", "program": "our DFT code", "energy_above_hull_meV_per_atom": 10, "magnetic_order": "none"}, "notes_on_the_results": {"notes": ["Aligned by the mean electrostatic potential, HSE06's valence-band top lies 0.84 eV below r²SCAN's, and its conduction-band bottom 0.30 eV above r²SCAN's, whose gap is 5.45 eV with the supercell's settings. Unless it is said below, a deep level stays put while those edges move, so its depth changes by that edge's shift.", "At the level (0/−1) the hole is localised on a single O (one with 1 B and 2 Ca neighbours). Its energy is taken from the orbital that it empties, in the distorted cell with that orbital filled, since r²SCAN would spread it out, and moves with the valence-band top from r²SCAN to HSE06. It isn't known whether the defect can turn positive, since no starting structure put a second hole into the first one's distortion.", "At a charge of −1, it has 4 O at 2.01 to 2.45 Å, where Ca had 6 O at 2.33 to 2.57 Å (of which 2 O are now 2.69 to 3.30 Å away), and lies 0.4 Å off the site. At a charge of 0 the defect has the localised hole. 80% of its orbital is on one O, with 11% on another O nearby. The first O's bond to B, of 1.35 Å, lengthens by 0.03 Å, and its 2 bonds to Ca, of 2.28 to 2.52 Å, lengthen by between 0.11 and 0.29 Å. Farther out, one Li at 2.45 Å moves most, by 0.54 Å outwards.", "At a charge of +1 it or the atoms near it can rearrange, but the best such structure that was found misses being stable by 0.01 eV where it comes nearest: it has 4 O at 2.07 to 2.26 Å, where Ca had 6 O at 2.33 to 2.57 Å (of which 2 O are now 2.75 to 3.22 Å away), and lies 0.6 Å off the site, and one O atom has moved 1.5 Å off its site, and two O have formed a bond of 1.49 Å.", "These energies put the crystal 10 meV per atom above its competing phases of other formulas, which is within the functional's error, so it is taken as level with them, which narrows the chemical potentials' range or fixes them.", "At a charge of 0 the defect can capture an electron from the conduction-band bottom, which frees 4.39 eV. The atoms then move, by 3.3 amu^½ Å in mass-weighted distance, and give 1.48 eV to phonons, so the emission peaks at 2.91 eV. Of that relaxation, 0.43 eV is the correction for the cell's size, mostly for the ions' polarisation beyond it. The motion and its forces are only those within the cell. By the forces that set off that motion, the phonons' mean energy is 92 meV, and so the Huang–Rhys factor is 16. That makes the band 0.87 eV wide at half its height in the cold, and 0.89 eV at 300 K. The two states' parabolas cross 1.4 eV up, which is the classical barrier to capture without light. Any error in HSE06's gap passes into these energies. Stiff modes rule the phonons' mean energy, so the Huang–Rhys factor is a lower bound. In our tests in GaN, this method's emission peaks were 0.15 to 0.9 eV too low.", "By this method a hole also traps itself in the perfect crystal, by 1.17 eV, so no more than the rest of its depth binds it to the defect.", "O₂ is taken as no richer than at 1000 K and 1 bar, and all else is at 0 K. With the Fermi level less than 2.12 eV below the conduction-band bottom its energy is below zero, so it would form until it had pushed the Fermi level back.", "Only the nearest neighbours are listed, so longer bonds may be left out. HSE06 often makes so wide a gap too narrow, by a few tenths of an eV or, in the widest, by over 2 eV, so levels may lie further from one edge or both than is given, and one just inside the true gap may be missed. The edges' error also passes into the formation energies of charged states, and of those with a shallow or localised carrier."]}, "run_times": {"this_property": ["Our DFT code, r²SCAN single point (28 atoms, 24 k-points): 9 s on 4 vCPUs (AMD EPYC).", "Our DFT code, HSE06 single point (28 atoms, 24 k-points): 47 s on 16 vCPUs (AMD EPYC).", "Our DFT code, r²SCAN single point with band energies (28 atoms, 48 k-points, bands at 4 k-points): 24 s on 4 vCPUs (AMD EPYC).", "Our DFT code, r²SCAN DFPT Γ-point phonons, permittivity and Born charges with their ground state (28 atoms, 24 k-points, further k-points of its own for the field's response): 74 s on 16 vCPUs (AMD EPYC).", "pydefect, finite-size charge corrections, 27 runs: 2 to 4 s each on 4 vCPUs (AMD EPYC), summing to 74 s.", "Its runs, timed or not, include those on the perfect crystal, and any on an element, but not those behind its hull of competing phases."]}}